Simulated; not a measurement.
{"formula": "CsSn2Cl5", "space_group": "I4/mcm", "property": "effective masses", "method": {"name": "r²SCAN+rVV10 without spin–orbit coupling or phonons, as the bare bands' conductivity masses, averaged over each edge's carriers at 300 K", "program": "The DFT code and BoltzTraP2 26.3.1", "known_error": "In our tests against HSE06 with spin–orbit coupling, r²SCAN's mean masses were 8% off for the electrons of 12 semiconductors and 13% off for the holes of nine, which were mostly too light."}, "notes": ["A carrier's mass is the harmonic mean over directions.", "The distance to the next band is the least at one k-point, among the states within 0.1 eV of the edge.", "Spin–orbit coupling on its heavy atoms can change the masses markedly.", "Values are capped at 50 mₑ. A heavier mass is only rough, and the interpolation's noise can make it far too light.", "Coordinates of k are in the reciprocal axes of the conventional cell.", "The remaining notes are on the crystal's structure and ground state.", "The gap of a halide in r²SCAN+rVV10 is typically 25 to 35% too narrow, by our tests."], "structure": {"cell": {"a": 8.067, "c": 14.77}, "sites": [["Cs", "4a", 0, 0, 0.25], ["Sn", "8h", 0.1788, 0.6788, 0], ["Cl", "4c", 0, 0, 0], ["Cl", "16l", 0.1643, 0.6643, 0.3738]], "relaxed_in": "r²SCAN+rVV10", "starting_structure": "a measured one from the Crystallography Open Database"}, "values": {"electron_mass_mₑ": 0.57, "electron_masses_by_direction_mₑ": {"in the ab plane": 0.38, "along c": "over 50"}, "electron_density_of_states_mass_mₑ": 1.4, "effective_density_of_conduction_states_at_300_K_per_cm3": 4.3e+19, "conduction_bottom_at": "zone-boundary point k = (0, 0, 1)", "distance_to_the_next_conduction_band_eV": 0.31, "hole_mass_mₑ": 2.8, "hole_masses_by_direction_mₑ": {"in the ab plane": 2.2, "along c": 5.1}, "hole_density_of_states_mass_mₑ": 6.0, "effective_density_of_valence_states_at_300_K_per_cm3": 3.6e+20, "valence_top_at": "near k = (0.3, 0.3, 1)", "distance_to_the_next_valence_band_eV": 0.0}, "ground_state": {"method": "r²SCAN+rVV10", "program": "dft", "energy_above_hull_meV_per_atom": 0, "magnetic_order": "none"}, "notes_on_the_results": {"notes": ["Electrons, whose edge lies at the zone-boundary point k = (0, 0, 1): 0.38 mₑ in the ab plane and 270 along c, with a harmonic mean of 0.57. Their density-of-states mass, with all bands and valleys, is 1.42 mₑ. At the edge's own wavevector, the next band lies 0.34 eV higher. Among the states within 0.1 eV of the edge, that vertical distance falls to about 0.31 eV."]}, "run_times": {"this_property": ["r²SCAN+rVV10 single point with band energies, 6 runs (16 atoms, 3×3×3 k-mesh): from 6 s (bands at 18 k-points) to 33 s (bands at 320 k-points) on 16 vCPUs (AMD EPYC), summing to 2.1 min.", "r²SCAN+rVV10 single point with band energies (16 atoms, 3×3×3 k-mesh, bands at 1 k-point): 8 s on 4 vCPUs (AMD EPYC).", "BoltzTraP2, band interpolation and Boltzmann transport (16 atoms, 6 bands, 503 irreducible k-points): 12 s on 4 vCPUs (AMD EPYC).", "Together these used 35 vCPU-minutes."]}}